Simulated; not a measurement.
{"property": "charge levels of a point defect", "host": "zinc-blende CdTe", "formula": "CdTe", "space_group": "F-43m", "defect": "Ag on a site of Cd", "symbol": "Ag_Cd", "method": "The defects' values and the gaps are calculated by DFT, and not measured. The main ones are the hybrid HSE06's, with r²SCAN's beside them where those were obtained. The program is the DFT code, a plane-wave PAW code, at 420 eV, with one mean-value k-point in each supercell. In every functional the cell is held at r²SCAN's lattice, and the host's sites and the distances between them are r²SCAN's. At each charge r²SCAN relaxed many starts in the small cell (sites, bonds made or broken, spins and random moves), and the best of those in the main cell. HSE06 then relaxed the best few at the charges that might be stable, with further starts where a carrier might settle on one atom. Charged cells have Kumagai and Oba's correction (Phys. Rev. B 89, 195205), by our own code, with the static permittivity. Band edges are the perfect crystal's in the same functional, a hybrid's from a coarse mesh plus r²SCAN's change to a fine one, and they aren't shifted to the measured gap. As a check of the size, r²SCAN's lowest structures were relaxed again in the large cell. There is no spin–orbit coupling, dispersion term or vibrational energy. Each run's spin is collinear and fixed. Open shells with no net spin were tried only on dangling bonds in a covalent crystal, or where some moments had turned over by themselves. Holes on separate anions were mostly tried only with parallel spins, so their net spin is undecided.", "known_error": "Against 60 measured levels of pairs, most of them in Si and none a deep one in an oxide, this method's HSE06 missed by 0.09 eV on average and by at most 0.42, so close levels or spins may be in the wrong order, and 14 of the 60 came out metastable or at or beyond a band's edge. Against 18 measured binding energies HSE06 missed by 0.21 eV on average and by at most 0.74, nearly always binding too strongly. Other functionals' values weren't checked against measurements. Levels in wide-gap oxides and nitrides are probably less sure, since they move with the share of exact exchange. The large cell moved about 95% of r²SCAN's levels and bindings by 0.09 eV or less, though it tends to move a layered host's further. Searching 61 defects again, with three times the random moves, found a lower state in HSE06 for 5 of them, by 0.2 to 0.5 eV, and at 7 of 183 stable charges.", "definitions": "Each charge has the lowest sites, shape and spin that were found for it, so a level may join states on unlike sites. Levels are thermodynamic. Stable charges, structures and unlabelled values are HSE06's. A level at or just beyond an edge is of a localised state, and may lie inside the real gap, above all where HSE06's is too narrow. Another functional's values are for the same charges, from its own valence band, and may lie outside its own gap. They're left out where no such state was obtained in it, or its lowest isn't counted. A state isn't counted if a carrier has over 30% of its weight spread on the far half of the atoms, so shallow, hydrogen-like levels are missing, and such a donor or acceptor shows as charged across the gap. Nor is one in which the host breaks down at an extreme charge, by joining its anions with more holes than the parts bring or by further atoms leaving their sites, though most that have a milder charge's shape do count, as do most pairs with v_O at +2. Such states weren't searched in full. A state's energy is its cell's less the perfect cell's, with its electrons exchanged at the valence band's top and no reservoir for its atoms. Its nearest atoms are in Å from its middle. An atom's moment is the spin in its share of the cell, which can be a neighbour's dangling bond's. A small v is a vacancy.", "notes_with_values_in_HSE06_unless_they_name_another_method": [], "band_gap_eV": {"HSE06": 1.51, "r2SCAN": 1.17}, "stable_charges_in_HSE06": [0, -1], "charge_transition_levels": [{"transition": "(0/-1)", "above_valence_band_eV": {"HSE06": 0.16}, "below_conduction_band_in_HSE06_eV": 1.35}], "states": [{"method": "HSE06", "charge": 0, "stable_for_fermi_levels_eV": [0.0, 0.16], "net_spin_μB": 1, "structure": "One Ag lies on a 4-fold site of Cd, with 4 Te at 2.79 to 2.81 Å. Its largest moments, in μB, are 0.17 on Te.", "energy_eV": {"HSE06": 666.084}, "of_which_Kumagai_Oba_correction_eV": 0, "nearest_atoms": ["Ag 0.00 0.00 0.00", "Te -1.62 1.60 -1.60", "Te 1.59 1.59 1.65", "Te 1.59 -1.65 -1.59", "Te -1.60 -1.63 1.63"]}, {"method": "HSE06", "charge": -1, "stable_for_fermi_levels_eV": [0.16, 1.51], "net_spin_μB": 0, "structure": "One Ag lies on a 4-fold site of Cd, with 4 Te at 2.80 Å.", "energy_eV": {"HSE06": 666.242}, "of_which_Kumagai_Oba_correction_eV": 0.102, "nearest_atoms": ["Ag 0.00 0.00 0.00", "Te -1.62 1.62 -1.61", "Te 1.62 -1.62 -1.61", "Te -1.61 -1.62 1.62", "Te 1.62 1.62 1.62"]}], "search": {"charges_tried": [-3, -2, -1, 0, 1, 2, 3], "r2SCAN_relaxations_in_the_small_cell": 382, "r2SCAN_relaxations_in_the_main_cell": 21, "HSE06_relaxations": 7}, "host_crystal": {"lattice": "relaxed in r²SCAN", "primitive_cell_Å": ["3.2787 -3.2787 0.0000", "-3.2787 0.0000 -3.2787", "3.2787 3.2787 0.0000"], "atoms_Å": ["Cd 0.0000 0.0000 0.0000", "Te 1.6394 -1.6394 -1.6393"], "static_permittivity_in_r2SCAN_xx_yy_zz": [10.7, 10.7, 10.7], "supercells": {"small": {"atoms": 64, "nearest_image_Å": 13.1}, "main": {"atoms": 216, "nearest_image_Å": 19.7, "matrix": [[-3, -6, -3], [-3, 0, 3], [-3, 0, -3]], "k_point": [0.23, -0.23, -0.25]}, "large": {"atoms": 304, "nearest_image_Å": 24.1}}}, "run_times": ["search of many r²SCAN relaxations, four at a time, in the small cell, 7 runs (64 atoms): 2,083 to 5,281 s each on 16 vCPUs (AMD EPYC).", "r²SCAN relaxation, in the main cell, 22 runs: 7 to 57 s each on one H100.", "HSE06 band edges, in the primitive cell (2 atoms): 16 s on 32 vCPUs (AMD EPYC).", "r²SCAN band edges, in the primitive cell, 2 runs (2 atoms): 8 to 29 s each on 32 vCPUs (AMD EPYC).", "HSE06 relaxation, in the main cell, 8 runs: 29 to 169 s each on one H100.", "r²SCAN relaxation, in the large cell, 4 runs: 12 to 31 s each on one H100."]}